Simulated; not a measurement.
{"material": "amorphous SiO₂/largely crystalline HfO₂ with an oxide layer of 75% Ca and 25% Ra", "family": "dipole layers between amorphous silica and largely crystalline hafnia", "design": {"dopant": "Ca", "codopant": "Ra", "share": 25}, "added_cations_1e14_per_cm2": {"Ca": 5.44, "Ra": 1.81}, "method": "Learned potentials made this structure. NEP89 quenched the two films, and PET-MAD relaxed them, and then, with every mass set to 25 u, melted the middle of the stack at 5000 K, held it at 3200 K for 4.5 ps, cooled it to 1400 K in 9 ps and then to 100 K, and relaxed it. r²SCAN at 500 eV (PAW, Γ point, dipole correction) then relaxed it for up to 12 steps, towards 0.12 eV/Å. Atoms tagged 0 stayed where the potentials put them, and those tagged 2 moved as one body. The undoped stacks' and crystalline oxides' values were calculated beforehand in the DFT code, with the same PAW files. A threshold shift is the vacuum step of a blank, which is the same stack with a layer of HfO₂, less this stack's.", "check_against_measurements": "This method missed its check: for six elements, differences between mean shifts were 0.32 V off, where 0.25 was allowed and predicting no change gives 0.44. That supports a large change's direction, and not its size. The other quantities are unchecked. No measured shift was compared for Ca. No measured shift was compared for Ra.", "limits": "There is no silicon channel, gate metal or fixed charge, and the layer was put at the interface by hand. The potentials have no explicit long-range electrostatics. PET-MAD's energies favour large dipoles more than r²SCAN's do, so it probably exaggerates differences between layers. The slab's free faces can set its gap. The melt's height is fixed by an assumed volume for each oxide, which the added thickness mostly repeats.", "note": "This is one small glass. Its step scatters from glass to glass by 0.6 to 1.2 V, depending on the layer, so only the mean of many is a prediction. A state's shares are as the DFT code divides it among the atoms, and another division would give other shares.", "zero_of_the_shifts": "The blank only adds HfO₂ to HfO₂, which should shift nothing, yet its vacuum step lies 0.26 ± 0.05 V from that of the stack with no layer, for an unknown cause. So the zero of these shifts is unsure by about that much, and those from the blank were mostly more negative than the measured ones.", "threshold_shift_of_all_cells_V": {"mean": -1.107, "standard_error": 0.083, "cells": 127, "mean_from_the_stack_with_no_layer": -0.846}, "r2SCAN": {"vacuum_step_hafnia_less_silica_eV": -1.598, "slab_gap_eV": 3.627, "highest_filled_state_shares": {"O": 0.94, "Si": 0.04, "Hf": 0.0, "Ca": 0.02, "Ra": 0.0}, "lowest_empty_state_shares": {"O": 0.39, "Si": 0.0, "Hf": 0.61, "Ca": 0.0, "Ra": 0.0}, "threshold_shift_V": -0.326, "largest_force_left_eV_per_angstrom": 1.668, "dopants": {"Ca": {"effective_coordination_number": 4.5, "oxygen_bond_angstrom": 2.301, "share_of_its_oxygens_on_Si": 0.48, "share_of_its_oxygens_on_Hf": 0.52}, "Ra": {"effective_coordination_number": 4.99, "oxygen_bond_angstrom": 2.834, "share_of_its_oxygens_on_Si": 0.42, "share_of_its_oxygens_on_Hf": 0.58}}, "Si_O_Si_bridges": 44, "oxygens_on_one_Si": 8, "O_O_bonds": 0}, "structure_from_the_learned_potentials": {"cell_angstrom": [10.5, 10.5, 29.0], "elements": "O O O O O Si O Si O O O O Si O Si O Si O Si O O O O Si O Si Si Si O Si O O O Si O Si Si O Si Si O O Si O O Si O Si O O O O O O O Si Si O O O O Si O O O O O O Si O O Si O O O O Hf O Hf Hf Hf Hf O O O O O O O Hf O O O O O O Hf O Hf Hf O O O O O O Hf O O O O Hf O Hf O O O Hf O Hf O O O O Hf O O O O O Hf Hf Hf O O Hf Hf O O Hf O Hf Hf Hf O Ca O O O Ca O Ca Ca Ca Ca O O O Ra Ra", "tags": "1110100010101001100111111110100100011111110100100011001110100000010000101121112222212122212111212212111121221121212122222211221222121111121121121111111111111111", "positions_angstrom": [[4.798, 0.736, 10.79], [2.342, 7.751, 9.819], [8.165, 7.776, 13.997], [7.817, 4.798, 7.973], [0.351, 4.308, 12.076], [1.522, 1.25, 6.222], [5.402, 3.393, 7.716], [4.64, 0.647, 6.354], [7.663, 8.005, 11.489], [2.52, 8.545, 5.402], [4.118, 4.492, 9.784], [1.077, 5.396, 6.703], [4.834, 10.414, 9.359], [9.558, 6.74, 7.934], [8.636, 4.002, 6.817], [9.286, 1.174, 9.187], [4.341, 7.018, 12.357], [3.071, 0.876, 6.108], [10.462, 2.067, 8.576], [5.166, 7.338, 10.973], [2.883, 7.569, 12.771], [7.34, 6.8, 9.333], [7.543, 2.78, 14.616], [9.312, 4.505, 11.563], [9.22, 0.358, 11.59], [7.452, 1.28, 14.235], [6.531, 7.832, 10.255], [1.106, 8.886, 6.12], [5.354, 3.162, 11.708], [4.436, 5.568, 5.721], [0.708, 10.421, 5.66], [0.695, 2.713, 9.928], [4.964, 9.688, 5.72], [10.241, 6.297, 6.515], [1.336, 2.779, 5.617], [10.184, 0.548, 12.934], [4.056, 4.067, 11.334], [8.779, 2.988, 11.335], [5.927, 1.687, 11.428], [8.624, 1.514, 10.618], [4.081, 5.378, 12.268], [9.432, 5.238, 10.129], [2.011, 4.146, 6.249], [7.06, 1.53, 10.287], [1.316, 8.785, 7.746], [4.153, 4.334, 8.201], [2.699, 3.235, 11.638], [5.995, 3.208, 6.192], [0.04, 7.7, 5.737], [4.352, 5.691, 7.342], [8.323, 5.457, 12.465], [6.741, 0.022, 14.99], [7.597, 3.036, 6.086], [9.241, 5.176, 5.848], [3.232, 10.119, 9.351], [1.117, 2.963, 11.488], [8.614, 7.122, 12.594], [9.753, 3.099, 7.558], [10.193, 7.234, 12.479], [5.626, 4.54, 5.327], [3.855, 8.33, 7.641], [4.02, 8.399, 6.012], [4.667, 7.1, 5.275], [5.421, 1.825, 5.588], [1.115, 1.322, 7.768], [6.025, 9.249, 9.576], [2.792, 3.655, 7.602], [5.012, 0.698, 7.938], [2.661, 8.774, 8.664], [3.067, 4.83, 5.207], [6.584, 1.049, 12.77], [8.626, 5.834, 8.903], [4.243, 4.321, 14.815], [5.828, 7.814, 16.622], [2.224, 1.988, 23.791], [3.626, 2.697, 18.546], [4.118, 9.445, 19.633], [5.285, 7.451, 13.59], [7.474, 8.385, 23.364], [2.222, 5.799, 22.269], [0.473, 8.386, 23.367], [0.474, 3.135, 23.366], [7.474, 6.912, 21.976], [7.437, 5.864, 18.133], [0.473, 9.637, 21.782], [5.669, 0.365, 20.128], [0.474, 1.664, 21.977], [5.725, 7.24, 23.79], [0.474, 4.387, 21.784], [4.104, 4.282, 19.702], [9.221, 9.679, 23.738], [2.252, 5.212, 19.998], [9.312, 7.543, 16.48], [8.888, 8.48, 19.186], [9.222, 1.988, 23.79], [2.092, 4.829, 16.345], [3.974, 8.385, 23.368], [7.472, 1.662, 21.976], [7.452, 9.772, 19.714], [5.723, 5.799, 22.268], [4.065, 0.091, 18.014], [2.225, 10.42, 19.992], [7.43, 3.027, 17.955], [0.939, 2.595, 18.77], [2.223, 7.238, 23.793], [9.219, 5.675, 20.144], [5.722, 0.55, 22.266], [9.223, 7.238, 23.792], [5.261, 2.338, 16.484], [3.604, 7.76, 18.59], [3.971, 4.385, 21.785], [2.123, 6.397, 17.631], [7.473, 9.636, 21.781], [2.18, 1.203, 18.12], [3.971, 9.635, 21.783], [7.316, 0.269, 17.982], [2.221, 9.68, 23.741], [2.223, 0.55, 22.267], [0.474, 6.913, 21.977], [9.223, 0.55, 22.265], [5.723, 1.989, 23.791], [5.723, 4.431, 23.743], [0.5, 0.016, 17.919], [5.658, 5.628, 20.114], [7.473, 3.134, 23.367], [3.974, 1.663, 21.978], [9.14, 3.164, 19.89], [3.973, 6.912, 21.98], [7.471, 4.386, 21.784], [2.22, 4.43, 23.744], [7.496, 4.262, 19.578], [9.224, 5.799, 22.268], [9.375, 6.756, 18.251], [0.81, 7.696, 18.754], [0.684, 1.772, 12.494], [5.543, 6.848, 18.29], [5.838, 1.777, 18.231], [9.223, 4.428, 23.74], [9.241, 0.294, 20.145], [0.306, 9.447, 19.566], [5.724, 9.68, 23.74], [0.329, 4.232, 19.703], [3.551, 3.414, 16.379], [3.973, 3.134, 23.368], [5.952, 8.381, 19.544], [7.662, 9.022, 16.329], [0.597, 9.807, 13.323], [9.037, 0.74, 14.082], [5.788, 3.096, 19.845], [6.601, 9.168, 13.154], [4.193, 5.278, 17.853], [1.283, 8.425, 11.519], [9.292, 1.71, 18.212], [0.048, 8.07, 14.719], [2.592, 5.671, 14.31], [0.274, 5.33, 18.013], [2.054, 7.468, 15.942], [2.462, 1.7, 16.236], [6.694, 5.005, 15.173], [3.863, 9.435, 15.561]]}, "structure_after_r2SCAN": {"cell_angstrom": [10.5, 10.5, 29.0], "elements": "O O O O O Si O Si O O O O Si O Si O Si O Si O O O O Si O Si Si Si O Si O O O Si O Si Si O Si Si O O Si O O Si O Si O O O O O O O Si Si O O O O Si O O O O O O Si O O Si O O O O Hf O Hf Hf Hf Hf O O O O O O O Hf O O O O O O Hf O Hf Hf O O O O O O Hf O O O O Hf O Hf O O O Hf O Hf O O O O Hf O O O O O Hf Hf Hf O O Hf Hf O O Hf O Hf Hf Hf O Ca O O O Ca O Ca Ca Ca Ca O O O Ra Ra", "tags": "1110100010101001100111111110100100011111110100100011001110100000010000101121112222212122212111212212111121221121212122222211221222121111121121121111111111111111", "positions_angstrom": [[4.801, 0.622, 10.851], [2.325, 7.796, 9.846], [8.017, 7.732, 13.824], [7.817, 4.798, 7.973], [0.277, 4.292, 12.098], [1.522, 1.25, 6.222], [5.402, 3.393, 7.716], [4.64, 0.647, 6.354], [7.696, 8.093, 11.392], [2.52, 8.545, 5.402], [4.185, 4.505, 9.784], [1.077, 5.396, 6.703], [4.828, 10.386, 9.354], [9.558, 6.74, 7.934], [8.636, 4.002, 6.817], [9.261, 1.199, 9.178], [4.213, 7.028, 12.507], [3.071, 0.876, 6.108], [10.462, 2.067, 8.576], [5.178, 7.512, 11.19], [2.655, 7.379, 12.721], [7.307, 6.732, 9.395], [7.16, 2.474, 15.17], [9.276, 4.515, 11.489], [9.257, 0.388, 11.58], [7.456, 1.213, 14.342], [6.503, 7.829, 10.274], [1.106, 8.886, 6.12], [5.262, 3.072, 11.737], [4.436, 5.568, 5.721], [0.708, 10.421, 5.66], [0.679, 2.727, 9.924], [4.964, 9.688, 5.72], [10.241, 6.297, 6.515], [1.336, 2.779, 5.617], [10.168, 0.662, 12.932], [4.078, 4.122, 11.347], [8.734, 2.992, 11.304], [5.891, 1.618, 11.504], [8.605, 1.508, 10.617], [4.346, 5.384, 12.304], [9.509, 5.173, 10.034], [2.011, 4.146, 6.249], [7.028, 1.47, 10.373], [1.316, 8.785, 7.746], [4.153, 4.334, 8.201], [2.668, 3.389, 11.595], [5.995, 3.208, 6.192], [0.04, 7.7, 5.737], [4.352, 5.691, 7.342], [8.252, 5.471, 12.3], [7.143, -0.239, 14.938], [7.597, 3.036, 6.086], [9.241, 5.176, 5.848], [3.221, 10.141, 9.311], [1.119, 3.01, 11.474], [8.568, 7.116, 12.49], [9.753, 3.099, 7.558], [10.145, 7.189, 12.361], [5.626, 4.54, 5.327], [3.855, 8.33, 7.641], [4.02, 8.399, 6.012], [4.667, 7.1, 5.275], [5.421, 1.825, 5.588], [1.115, 1.322, 7.768], [5.978, 9.195, 9.504], [2.792, 3.655, 7.602], [5.012, 0.698, 7.938], [2.661, 8.774, 8.664], [3.067, 4.83, 5.207], [6.493, 1.068, 12.908], [8.626, 5.834, 8.903], [2.786, 4.387, 14.596], [4.35, 7.967, 16.611], [0.65, 2.019, 23.67], [2.114, 2.744, 18.395], [2.56, 9.523, 19.5], [4.963, 7.628, 13.774], [5.899, 8.417, 23.243], [0.648, 5.831, 22.148], [-1.101, 8.418, 23.246], [-1.1, 3.167, 23.245], [5.9, 6.944, 21.855], [5.909, 5.96, 18.061], [-1.102, 9.669, 21.661], [4.077, 0.458, 20.017], [-1.1, 1.696, 21.856], [4.15, 7.272, 23.669], [-1.1, 4.419, 21.663], [2.541, 4.347, 19.572], [7.647, 9.711, 23.617], [0.702, 5.25, 19.897], [7.877, 7.618, 16.457], [7.263, 8.658, 18.88], [7.648, 2.019, 23.669], [0.666, 5.071, 16.133], [2.4, 8.417, 23.247], [5.898, 1.694, 21.855], [5.89, 9.932, 19.604], [4.148, 5.831, 22.147], [2.512, 0.152, 17.862], [0.65, 10.5, 19.852], [5.761, 3.173, 17.801], [-0.563, 2.653, 18.629], [0.649, 7.27, 23.672], [7.669, 5.711, 20.043], [4.148, 0.582, 22.145], [7.649, 7.27, 23.671], [3.743, 2.437, 16.298], [2.083, 7.788, 18.572], [2.397, 4.417, 21.664], [0.623, 6.546, 17.559], [5.898, 9.668, 21.66], [0.65, 1.281, 17.886], [2.397, 9.667, 21.662], [5.692, 0.403, 17.839], [0.646, 9.712, 23.62], [0.648, 0.582, 22.146], [-1.101, 6.945, 21.856], [7.649, 0.582, 22.144], [4.149, 2.021, 23.67], [4.148, 4.463, 23.622], [-1.032, 0.06, 17.692], [4.08, 5.691, 20.015], [5.899, 3.166, 23.246], [2.399, 1.695, 21.857], [7.573, 3.222, 19.602], [2.399, 6.943, 21.859], [5.897, 4.418, 21.662], [0.646, 4.462, 23.622], [5.933, 4.347, 19.455], [7.649, 5.831, 22.147], [7.874, 6.828, 18.191], [-0.75, 7.79, 18.744], [0.797, 1.755, 12.442], [4.02, 6.931, 18.193], [4.192, 1.875, 18.115], [7.648, 4.46, 23.619], [7.68, 0.384, 20.033], [-1.271, 9.596, 19.408], [4.149, 9.712, 23.619], [-1.216, 4.258, 19.557], [2.032, 3.598, 16.179], [2.399, 3.166, 23.247], [4.41, 8.5, 19.422], [6.241, 9.072, 16.49], [0.376, 9.833, 13.42], [9.06, 1.188, 13.995], [4.231, 3.165, 19.744], [6.426, 9.064, 13.119], [2.683, 5.334, 17.737], [1.167, 8.506, 11.502], [7.693, 1.895, 17.735], [-1.173, 8.771, 15.174], [1.323, 5.971, 14.107], [-1.209, 5.403, 17.903], [0.692, 7.738, 15.984], [0.903, 1.901, 16.062], [5.475, 4.532, 15.2], [2.606, 9.456, 15.305]]}, "run_times": ["melt and quench of 2 cells with the learned potential PET-MAD, 64 runs (160 atoms): 3,443 to 6,582 s each on 4 vCPUs (AMD EPYC, Intel Xeon).", "r²SCAN relaxation, 127 runs (160 atoms): 231 to 2,718 s each on 16 vCPUs (AMD EPYC, Intel Xeon).", "HSE06 single point, 4 runs (160 atoms): 812 to 946 s each on 16 vCPUs (Intel Xeon)."]}